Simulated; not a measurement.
{"formula": "KSnS3", "space_group": "P-1", "property": "band gap", "method": {"name": "HSE06, without phonons or spin–orbit coupling, but for the values that name the coupling", "program": "dft", "known_error": "In our tests on 150 semiconductors to which it gave 1 to 4 eV, HSE06 missed the measured gap by 0.3 eV on average, and was up to about 1 eV too narrow in ionic ones."}, "notes": ["HSE06's band edges were sought on its k-mesh, at points where the ground state's bands lie at or near their edges, and where its own levels pointed to a narrower gap. So a place that symmetry doesn't fix is usually taken from those bands, and is only rough.", "The change that spin–orbit coupling makes to the gap is from HSE06 made self-consistent with it.", "Coordinates of k are in the reciprocal axes of the conventional cell."], "values": {"band_gap_eV": 2.3, "gap_type": "indirect", "valence_top_at": "zone-boundary point k = (0.5, −0.5, 0)", "conduction_bottom_at": "zone-boundary point k = (0, 0.5, 0)", "least_direct_gap_eV": 2.47, "least_direct_gap_at": "near k = (0.1, −0.12, 0.11)", "band_gap_with_spin_orbit_eV": 2.3, "least_direct_gap_with_spin_orbit_eV": 2.48}, "structure": {"cell": {"a": 6.615, "b": 6.269, "c": 7.836, "alpha": 91.68, "beta": 117.06, "gamma": 111.08}, "sites": [["K", "2i", 0.2453, 0.1768, 0.3622], ["Sn", "2i", 0.2261, 0.5326, 0.9228], ["S", "2i", 0.1683, 0.6396, 0.6025], ["S", "2i", 0.248, 0.6817, 0.2245], ["S", "2i", 0.3132, 0.1886, 0.9467]], "relaxed_in": "r²SCAN+rVV10", "starting_structure": "a calculated one, made by putting other elements into a structure from the Materials Project or the Crystallography Open Database and relaxing it with the learned potential PET-OMat"}, "ground_state": {"method": "r²SCAN+rVV10", "program": "dft", "energy_above_hull_meV_per_atom": 22, "band_gap_eV": 1.6, "band_gap_with_spin_orbit_eV": 1.61, "magnetic_order": "none"}, "run_times": {"this_property": ["HSE06 single point with band energies, 2 runs (10 atoms): 8 s (18 k-points, bands at 3 k-points) and 42 s (48 k-points, bands at 6 k-points) on 16 vCPUs (AMD EPYC).", "HSE06+SOC single point with band energies (10 atoms, 18 k-points, bands at 3 k-points): 80 s on 16 vCPUs (AMD EPYC).", "Together these used 35 vCPU-minutes."]}}